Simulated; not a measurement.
{"formula": "NaEuPO4", "space_group": "Cmcm", "property": "band gap", "method": {"name": "HSE06, without phonons or spin–orbit coupling", "program": "our DFT code", "known_error": "In our tests on three rock-salt chalcogenides of divalent europium, HSE06's gap was 1 to 1.5 eV narrower than the measured one, and we have no test on its other compounds."}, "notes": ["With divalent europium this gap depends on the code: VASP's is usually about 0.3 eV narrower than our DFT code's.", "HSE06 with spin–orbit coupling isn't set up here for magnets.", "Coordinates of k are in the reciprocal axes of the conventional cell.", "The remaining notes are on the crystal's structure and ground state.", "r²SCAN can make the volume of a compound of divalent Eu 5% too small.", "r²SCAN puts europium's filled 4f states too high, so the real gap may be much wider than r²SCAN's.", "r²SCAN can choose the wrong magnetic order, or give one to a crystal that really has none."], "caution": "The crystal's structure or ground state is in some doubt; see the notes after the results.", "values": {"band_gap_eV": 2.38, "gap_type": "direct", "valence_top_at": "Γ", "conduction_bottom_at": "Γ", "least_direct_gap_eV": 2.38, "band_gap_with_spin_orbit_eV": null}, "structure": {"cell": {"a": 5.823, "b": 9.228, "c": 7.28}, "sites": [["Na", "4c", 0, 0.3225, 0.25], ["Eu", "4a", 0, 0, 0], ["P", "4c", 0, 0.6464, 0.25], ["O", "8f", 0, 0.2606, 0.5758], ["O", "8g", 0.2154, 0.5455, 0.25]], "relaxed_in": "r²SCAN", "starting_structure": "a calculated one from the Open Quantum Materials Database"}, "ground_state": {"method": "r²SCAN", "program": "our DFT code", "energy_above_hull_meV_per_atom": 58, "band_gap_eV": 0.27, "magnetic_order": "ferromagnetic", "kind_of_order_is_decided_in_this_method": false}, "notes_on_the_results": {"notes": ["Both edges belong to the majority spin.", "The valence bands are as high at a point near k = (0.25, 0, 0), to within 0.01 eV.", "The remaining notes are on the crystal's structure and ground state.", "Another structure of this formula, one built by analogy with a form of NaSrPO₄, in space group Pnma, lies 40 meV per atom below the crystal.", "The magnetic order is undecided, since the lowest states are too close to rank with confidence.", "The gap depends on the order: in r²SCAN and on the same k-points, another state, with opposed spins and no net moment, has a gap that is 0.11 eV wider."]}, "run_times": {"this_property": ["Our DFT code, HSE06 single point with band energies (14 atoms, 45 k-points, bands at 6 k-points, spin-polarised): 17 s on 16 vCPUs (AMD EPYC)."]}}